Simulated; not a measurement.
{"formula": "Ag3Fe(AsO4)2", "space_group": "C2/m", "property": "electronic permittivity and Born charges", "method": {"name": "HSE06 perturbation theory, with the ions held, on the structure from r²SCAN+U (U = 2.5 eV on Fe), in its magnetic order and averaged over that order's domains", "program": "dft", "known_error": "In our tests of HSE06 on 15 magnetic insulators, beside four in which it gave no value or didn't finish, the electronic permittivity was typically 6% from the measured one, and no crystal's mean error was much over 10%, except in two compounds of Eu, whose values were 20 and 51% too high."}, "notes": ["The indices and the reflectance, at normal incidence, hold well below the gap and above the vibrations, and the polarisability is by Clausius and Mossotti's relation. A single permittivity is a mean over directions, and the single index and the reflectance follow from the mean electronic permittivity. The principal indices are listed lowest first, and the birefringence is their spread.", "Tensors have x along a and y in the plane of a and b, and a Born tensor is that of the atom at its site's listed position, with a row for each direction of the field. An element's sites are numbered in the structure's order.", "The remaining notes are on the crystal's structure and ground state.", "In our tests on oxides, the gap in r²SCAN with a U missed measured ones by 0.5 eV on average, and was about as often too wide as too narrow.", "r²SCAN+U can choose the wrong magnetic order, or give one to a crystal that really has none."], "caution": "Some of these results are doubtful; see the notes after them.", "structure": {"cell": {"a": 8.837, "b": 5.576, "c": 7.3, "beta": 93.97}, "sites": [["Ag", "2a", 0, 0, 0], ["Ag", "4i", 0.3271, 0, 0.8154], ["Fe", "2c", 0, 0, 0.5], ["As", "4i", 0.3421, 0, 0.3039], ["O", "4i", 0.227, 0, 0.478], ["O", "4i", 0.2414, 0, 0.0998], ["O", "8j", 0.0386, 0.2581, 0.6934]], "relaxed_in": "r²SCAN+U (U = 2.5 eV on Fe)", "starting_structure": "a calculated one, made by putting other elements into a structure from the Materials Project or the Crystallography Open Database and relaxing it with the learned potential PET-OMat"}, "values": {"electronic_permittivity": 4.14, "refractive_index": 2.03, "principal_refractive_indices": [2.02, 2.026, 2.054], "birefringence": 0.034, "reflectance_below_the_gap": 0.116, "electronic_polarisability_Å3_per_formula_unit": 21.9, "electronic_permittivity_tensor": [[4.21, 0, -0.04], [0, 4.11, 0], [-0.04, 0, 4.1]], "born_charges_e": [{"site": "Ag1", "mean": 1.35, "tensor": [[1.56, 0, 0.02], [0, 0.94, 0], [0.17, 0, 1.56]]}, {"site": "Ag2", "mean": 1.41, "tensor": [[1.35, 0, -0.29], [0, 1.25, 0], [-0.25, 0, 1.63]]}, {"site": "Fe", "mean": 4.21, "tensor": [[4.42, 0, 0.86], [0, 4.6, 0], [-0.41, 0, 3.61]]}, {"site": "As", "mean": 3.89, "tensor": [[4.0, 0, -0.22], [0, 4.14, 0], [0.39, 0, 3.54]]}, {"site": "O1", "mean": -2.0, "tensor": [[-2.86, 0, 0.59], [0, -1.21, 0], [0.72, 0, -1.94]]}, {"site": "O2", "mean": -1.82, "tensor": [[-1.64, 0, -0.32], [0, -1.44, 0], [-0.4, 0, -2.37]]}, {"site": "O3", "mean": -2.13, "tensor": [[-1.92, -0.53, -0.1], [-0.56, -2.75, -0.51], [-0.17, -0.53, -1.72]]}]}, "ground_state": {"method": "r²SCAN+U", "program": "dft", "energy_above_hull_meV_per_atom": 6, "magnetic_order": "antiferromagnetic"}, "notes_on_the_results": {"notes": ["Where the gap without exact exchange is narrow or closed, as it is here, HSE06's electronic permittivity can be far off.", "The structure's stability wasn't tested in HSE06. In r²SCAN+U a vibration at Γ is imaginary, at 29i cm⁻¹."]}, "run_times": {"this_property": ["HSE06 single point (28 atoms, 30 k-points, spin-polarised): 61 s on 16 vCPUs (AMD EPYC).", "HSE06 DFPT permittivity and Born charges with their ground state (28 atoms, 30 k-points, further k-points of its own for the field's response, spin-polarised): 14 min on 32 vCPUs (AMD EPYC).", "Together these used 7.5 vCPU-hours."]}}